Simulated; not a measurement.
{"formula": "LaCrO4", "space_group": "P2_1/c", "property": "orbital make-up of the electronic states", "method": {"name": "r²SCAN+U (U = 1 eV on Cr), with Löwdin's projections of the states", "program": "our DFT code", "known_error": "In our tests on eleven compounds of Cr to Ni, VASP's U, which acts on other orbitals than our DFT code's, gave the d states 1 to 9 points more of the valence edge, in one made the lowest empty state another band's, and moved the d states' centre up by up to 0.4 eV and the anion's p down by up to 0.6 in the five where those were compared, while another choice of orbitals often changes a share by 10 to 60% of itself."}, "notes": ["Our DFT code projects the states on free atoms' orbitals, made orthogonal by Löwdin's method, and our own script averages over energy, so counts and shares are approximate.", "A shell's centre is the mean energy of the middle 80% of its filled states, over all its element's atoms, and its marks are the means around their 10% and 90% points. Its count includes its share of the bonds, so a formally empty shell has one too.", "What a shell has below the lowest energy that is counted, as in the 2s bands of N, O and F, is left out, so its count can be short.", "Energies are from the valence-band top, and states are counted down to −12 eV. A shell may have gaps between its marks, so its centre is a mean and needn't be a level. Weight in a distant band can pull a mark far out, and the centre too.", "The U lowers the filled states of the shell that it acts on and raises the empty ones, so these figures depend on its size.", "The shares of the highest filled and the lowest empty state are means over any states that are degenerate with them. Those within 0.3 eV can differ, since a flatter band nearby can outweigh that state.", "The rest of the states lies in shells that aren't named, such as most elements' outer s, or in no orbital, as between the atoms. Most metals' empty p shells aren't projected on, so their neighbours' counts and shares take in part of that weight.", "The d shell of La is wide enough to take in part of the neighbours' states, so its weight in the filled states can be too high.", "The f shell of La is empty in the free atom, so its count is mixed in from other states, and its weight in the filled states depends much on the projection.", "The remaining notes are on the crystal's structure and ground state.", "r²SCAN+U can choose the wrong magnetic order, or give one to a crystal that really has none."], "caution": "The crystal's structure or ground state is in some doubt; see the notes after the results.", "structure": {"cell": {"a": 6.687, "b": 7.225, "c": 8.346, "beta": 125.24}, "sites": [["La", "4e", 0.1794, 0.1566, 0.2819], ["Cr", "4e", 0.31, 0.6659, 0.1962], ["O", "4e", 0.1003, 0.6611, 0.6081], ["O", "4e", 0.1809, 0.0004, 0.7544], ["O", "4e", 0.3419, 0.6145, 0.0143], ["O", "4e", 0.395, 0.2105, 0.1212]], "relaxed_in": "r²SCAN+U (U = 1 eV on Cr)", "starting_structure": "a calculated one from the Materials Project"}, "values": {"filled_shells": {"La 5d": {"electrons_per_atom": 1.0, "centre_eV": -4.58, "lower_mark_eV": -5.9, "upper_mark_eV": -2.6}, "La 4f": {"electrons_per_atom": 0.2, "centre_eV": -3.58, "lower_mark_eV": -5.2, "upper_mark_eV": -1.9}, "Cr 3d": {"electrons_per_atom": 3.9, "centre_eV": -4.89, "lower_mark_eV": -5.9, "upper_mark_eV": -1.3}, "O 2p": {"electrons_per_atom": 4.7, "centre_eV": -3.97, "lower_mark_eV": -5.6, "upper_mark_eV": -2.4}}, "shares_within_0.3_eV_of_the_valence_band_top_percent": {"Cr 3d": 47, "O 2p": 44, "La 5d": 3, "La 4f": 1, "the rest": 4}, "shares_within_0.3_eV_of_the_conduction_band_bottom_percent": {"Cr 3d": 56, "O 2p": 34, "La 5d": 4, "La 4f": 1, "the rest": 4}, "shares_of_the_highest_filled_state_percent": {"O 2p": 49, "Cr 3d": 44, "La 4f": 1, "La 5d": 1, "the rest": 4}, "shares_of_the_lowest_empty_state_percent": {"Cr 3d": 59, "O 2p": 30, "La 5d": 5, "La 4f": 1, "the rest": 5}, "other_spins_edge_below_the_valence_band_top_eV": 2.1, "other_spins_edge_above_the_conduction_band_bottom_eV": 0.9, "top_and_bottom_have_opposite_spins": false}, "ground_state": {"method": "r²SCAN+U", "program": "our DFT code", "energy_above_hull_meV_per_atom": 0, "magnetic_order": "ferromagnetic", "kind_of_order_is_decided_in_this_method": false}, "notes_on_the_results": {"notes": ["The remaining notes are on the crystal's structure and ground state.", "The magnetic order is undecided, since the lowest states are too close to rank with confidence.", "The electrons with a U may settle in several states, and this is the lowest that a search found in this cell.", "In our tests on oxides of tetravalent or pentavalent Cr, so narrow a gap in r²SCAN with a U was typically a quarter of HSE06's. So it may be several times too narrow, though the only one that we could set against measurement was too wide."]}, "run_times": {"this_property": ["Our DFT code, r²SCAN+U single point with density of states (24 atoms, 100 k-points, 576-point k-mesh for the density of states, spin-polarised): 85 s on 16 vCPUs (AMD EPYC)."]}}